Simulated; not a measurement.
{"formula": "MnAu7", "space_group": "I4/mmm", "property": "optical response and colour of a metal", "method": {"name": "r²SCAN", "program": "dft", "known_error": "In our tests on 21 metals, its reflectance near 633 nm missed the measured one by 4 percentage points in the median, but by 19 to 28 in copper, TiN and AuAl₂, and in an earlier test by 38 in VN."}, "notes": ["The spectrum is that of independent particles, without local fields or spin–orbit coupling. The free electrons' damping isn't calculated, but taken as 0.1 eV. The transitions between bands are smeared by 0.1 eV, and their lifetimes, which would smooth peaks and dips, are left out.", "A reflectance is a flat surface's at normal incidence, and the colour is that of its mirror reflection in daylight. They and ε are means over polarisations. The film is free-standing and has that mean ε, and the sunlight is AM1.5G. The sphere is far smaller than the wavelength, and a value for a range is a mean over photon energy.", "r²SCAN puts the filled d bands of Au too high, so any transitions from them begin too low, in a true metal by some tenths of an eV. These are the figures of the magnetic order that is given, and can change much with that order. The plasma energy and colour can be far off if the moments are false.", "The lowest plasmon is taken as the first energy at which ε₁ rises through zero with an ε₂ under 2, or under 5 if that zero is sharp.", "The remaining notes are on the crystal's structure and ground state.", "r²SCAN can give a metal moments that are too large, or that the real one lacks, and can choose the wrong order."], "caution": "The crystal's structure or ground state is in some doubt; see the notes after the results.", "structure": {"cell": {"a": 4.104, "c": 16.403}, "sites": [["Mn", "2a", 0, 0, 0], ["Au", "2b", 0, 0, 0.5], ["Au", "4e", 0, 0, 0.2519], ["Au", "8g", 0, 0.5, 0.1215]], "relaxed_in": "r²SCAN", "starting_structure": "a calculated one from the Alexandria database"}, "values": {"unscreened_plasma_energy_of_free_electrons_eV": 7.31, "least_unscreened_plasma_energy_over_polarisations_eV": 6.79, "polarisation_of_plasmon_and_onset": "across c", "lowest_plasmon_eV": null, "interband_onset_eV": null, "reflectance_percent": {"450 nm": 49, "550 nm": 58, "633 nm": 71, "650 nm": 73}, "permittivity_at_633_nm": {"ε1": -11, "ε2": 9.5}, "interband_ε2": {"0.5 eV": 43, "0.75 eV": 20, "1 eV": 22, "1.25 eV": 22, "1.5 eV": 12, "2 eV": 8.6, "3 eV": 9.2, "5 eV": 5.2}, "plasmonic_quality_−ε1/ε2_at_633_nm": 1.1, "colour_CIELAB": {"L*": 82, "a*": 6, "b*": 10, "C*": 12}, "sunlight_absorbed_by_an_opaque_piece_percent": 27, "daylight_through_a_10_nm_film_percent": 39, "width_of_hyperbolic_range_eV": 0.0, "absorption_of_a_small_sphere_in_water_um2_per_um3": {"400 to 700 nm": 25, "700 to 1350 nm": 3.1}, "mean_interband_ε2_from_800_to_2500_nm": 22}, "ground_state": {"method": "r²SCAN", "program": "dft", "energy_above_hull_meV_per_atom": 7, "magnetic_order": "ferromagnetic", "kind_of_order_is_decided_in_this_method": false}, "notes_on_the_results": {"notes": ["The free electrons' plasma energy is 7.31 eV (7.6 across c and 6.8 along c). The plasmon is given for light polarised across c, where the crystal conducts best. That polarisation's ε₁ first rises through zero at 6.00 eV, but with an ε₂ of 4.1 that is too damped to count as a plasmon. With such a loss a zero counts only if its width is under a fifth of its energy, and this one's width is more than that energy. That polarisation has no plasmon up to 24 eV.", "For light polarised across c, the ε₂ of the transitions between bands is already over 1 at 0.3 eV, the lowest energy that is looked at, so no onset is given.", "The absorption of a small sphere of it in water has no strong, clear peak between 0.5 and 5 eV, but rises to 83 μm² per μm³ by 5 eV. The sphere's plasmon needs ε₁ near −3.5 and a small ε₂.", "From 5.89 eV to 5.99 eV, ε₁ is negative for one polarisation and positive for another. But to count as hyperbolic it has to be larger in size than ε₂ in both, and no such range is 0.05 eV wide. Within that stretch it comes nearest at 5.92 eV, where ε is −0.06 + 4.2i across c and 0.07 + 3.9i along c.", "The remaining notes are on the crystal's structure and ground state.", "The magnetic order is undecided, since the lowest states are too close to rank with confidence."]}, "run_times": {"this_property": ["r²SCAN single point with independent-particle optics (8 atoms, 800 k-points, 400-point k-mesh for the optics, 127 bands, k·p interpolation between the k-points, spin-polarised): 3.1 min on 4 vCPUs (AMD EPYC)."]}}